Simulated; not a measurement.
{"material": "amorphous Si₃N₄", "defect": "Se in place of N", "method": "These results are calculated by density functional theory, in the hybrid HSE06 unless a key names another functional. The film is modelled by 6 periodic cells, with no surface, which were chosen from 32 for a low energy, a wide gap and few dangling bonds. First learned NEP potentials quenched them from the melt at about 20 K/ps and a chosen density, with springs against gas molecules, and the learned PET-MAD-S 1.6 annealed those. r²SCAN then aged each by keeping whichever of over 100 local disturbances lowered it, and r²SCAN+rVV10 relaxed it to zero stress. Plain r²SCAN then relaxed its atoms once more. Each site is a random N atom of a cell. The film only relaxes about the defect, and isn't melted or annealed with it, so an impurity that was there during growth may be bonded otherwise. Our plane-wave PAW DFT code relaxed each charge at fixed volume and spin, first in r²SCAN (500 eV) from distorted starts and from the neighbouring charges' structures, and then in HSE06 (450 eV) from the best of those, at Γ. Spin–orbit coupling and zero-point motion are left out. Charged cells have Kumagai and Oba's correction, and vertical levels that of Gake et al., both in our own code, with the film's dielectric constants from perturbation theory in r²SCAN, at Γ in one to three of its cells.", "known_error": "In our tests, mostly on vacancies, H and main-group guests in oxides and nitrides, a site's thermodynamic level in HSE06 moved by 0.05 eV in VASP at the same structures (root mean square), by 0.2 in a cell four times as large, and by 0.2 with 60% more starts, which moved a mean of six sites by 0.1. Most hardly moved, and a few by 1 eV or more. Those starts moved HSE06's vertical levels by 0.4 eV, and formation energies in both HSE06 and r²SCAN by 0.2, apart from two sites in Si₃N₄. Where we compared them, HSE06's gaps of such cells lay from about 1.5 eV under measured ones (SiO₂ and AlN) to about 1 over (Nb₂O₅), so whether a level near an edge is in a real film's gap isn't settled.", "check_against_measurements": "We found no measured level of an identified defect in an amorphous nitride. In HSE06, eleven vertical levels in amorphous oxides were 0.9 eV from measured absorption, photoemission and detrapping energies (root mean square), which misses our bar of 0.6, though an absorption also has the attraction that these leave out. The error in a change was 1.2 eV, against 2.1 for predicting none. HSE06's thermodynamic levels in two silicate glasses failed against redox potentials in melts: under 80% of pairs were in order, and changes were worse than predicting none. A melt compensates each charge and these cells don't, and the errors follow the defect's charge, by about 1 eV for each unit.", "warnings": ["Some of these results are doubtful; see the notes after them."], "definitions": "A level is the Fermi level at which two relaxed charges are equal in energy, whatever barrier lies between them. A vertical level keeps the atoms of its first charge, and has no attraction between electron and hole. Each method's edges are its own highest filled and lowest empty levels of the same cell with nothing added. They can be tail states, and they and the film's own traps can lie on the miscoordinated atoms that a fast quench leaves. U is the level at which a charge gains an electron less that at which it loses one. It is given only at sites where every carrier is on or beside the defect, so its mean needn't be the difference of the mean levels. A carrier counts as spread if under about half of it lies in a sphere of 15 atoms' volume. So small a cell can't hold a shallow, hydrogen-like state. A state with no unpaired electron is spin-restricted. Each method has its own state of each charge, which is the lowest that it found, except that one with a spread carrier has to be 0.7 eV lower to count, and one with a carrier trapped elsewhere 0.5 eV. Charges that weren't tried can be lower, as the film itself can trap further carriers. A bond is any contact within 0.45 Å of the covalent radii's sum that no third atom bridges at over 80°. Formation energies have the Fermi level at the method's own valence edge, and exchange atoms with trigonal Se and N₂ molecules. They leave out what the glass itself gained, where undoing the defect shows a gain. An atom's spin or share is that in its Voronoi cell.", "charges_tried": ["+2", "+1", "0", "−1"], "site": "2 of 6", "place_angstrom": [5.34, 2.45, 2.53], "bonds_of_the_N_that_was_there_in_r2scan": "Si at 1.68, Si at 1.75, Si at 1.77 Å", "the_host_cells_atoms_by_number_of_bonds_in_r2scan": {"N": {"2": 1, "3": 60, "4": 3}, "Si": {"4": 46, "5": 2}}, "structure_before_relaxing_made_from_the_r2scan_host": {"lattice_angstrom": [[10.619, -0.158, -0.106], [-0.158, 10.69, -0.141], [-0.106, -0.141, 10.479]], "positions_angstrom": {"N1": [0.55, 4.46, 7.62], "N2": [4.6, 6.64, 1.6], "N3": [0.06, 0.04, 9.48], "N4": [8.17, 7.61, 5.54], "N5": [5.01, 1.41, 7.91], "N6": [9.99, 6.92, 7.73], "N7": [3.79, 0.19, 2.84], "N8": [1.54, 6.43, 2.78], "N9": [9.63, 4.79, 9.61], "N10": [8.57, 9.39, 0.23], "N11": [2.85, 2.61, 3.83], "N12": [8.96, 4.4, 1.33], "N13": [6.06, 8.9, 1.23], "N14": [9.39, 5.34, 3.94], "N15": [0.97, 1.73, 7.36], "N16": [8.9, 1.53, 7.37], "N17": [7.3, 2.91, 9.3], "N18": [1.65, 4.62, 5.12], "N19": [2.07, 8.1, 8.61], "N20": [0.48, 9.07, 1.73], "N21": [0.34, 3.34, 2.8], "N22": [2.88, 5.61, 7.9], "N23": [4.03, 3.67, 6.18], "N24": [1.42, 6.94, 6.08], "N25": [4.28, 9.87, 5.14], "N26": [3.47, 9.45, 0.34], "N27": [5.15, 1.53, 4.97], "N28": [1.36, 10.52, 4.1], "N29": [-0.05, 8.21, 4.43], "N30": [8.09, 2.64, 3.16], "N31": [10.11, 2.69, 4.92], "N32": [9.4, 1.93, 0.3], "N33": [3.03, 3.09, 8.62], "N34": [6.72, 2.96, 6.47], "N35": [8.3, 8.12, 2.8], "N36": [1.63, 1.11, 1.49], "N37": [6.93, 7.29, 7.66], "N38": [3.98, 5.3, 3.74], "N39": [2.85, 8.22, 4.15], "N40": [4.43, 7.19, 9.51], "N41": [4.89, 9.41, 8.45], "N42": [5.58, 4.73, 8.1], "N43": [5.77, 7.71, 4.06], "N44": [2.2, 6.57, 0.4], "N45": [4.1, 1.62, 0.25], "N46": [9.72, 0.06, 5.54], "N47": [6.36, 5.55, 5.37], "N48": [7.35, 0.08, 9.34], "N49": [6.81, -0.2, 6.52], "N50": [6.74, 5.3, 2.7], "N51": [0.83, 9.57, 6.78], "N52": [9.88, 0.44, 2.74], "N53": [7.0, 0.95, 1.13], "N54": [2.98, 3.95, 1.55], "N55": [4.83, 7.48, 6.45], "N56": [7.17, 5.92, -0.07], "N57": [9.87, 6.99, 0.83], "N58": [8.34, 4.55, 7.32], "N59": [5.41, 4.22, 0.36], "N60": [8.78, 9.35, 7.65], "N61": [2.68, 0.18, 8.81], "N62": [6.59, 10.54, 3.47], "N63": [0.72, 2.88, 10.04], "Si64": [0.19, 9.79, 5.16], "Si65": [4.62, 8.1, 0.63], "Si66": [0.58, 10.62, 2.52], "Si67": [3.36, 0.32, 1.18], "Si68": [1.91, 2.86, 2.38], "Si69": [5.16, 2.37, 6.41], "Si70": [6.01, 0.01, 8.06], "Si71": [3.22, 4.07, 4.69], "Si72": [8.54, 7.73, 7.23], "Si73": [5.89, 0.03, 5.09], "Si74": [6.84, 1.52, 2.72], "Si75": [4.31, 8.19, 5.04], "Si76": [7.69, 1.59, 10.31], "Si77": [8.51, -0.06, 6.72], "Si78": [5.98, 5.63, 1.19], "Si79": [5.6, 5.83, 3.87], "Si80": [3.21, 9.35, 9.07], "Si81": [0.13, 4.29, 4.31], "Si82": [1.45, 7.29, 4.33], "Si83": [6.7, 8.83, 2.92], "Si84": [3.69, 1.57, 9.02], "Si85": [9.71, 1.98, 3.33], "Si86": [8.93, 9.93, 9.21], "Si87": [9.95, 3.58, 0.15], "Si88": [8.23, 4.39, 2.87], "Si89": [1.65, 5.39, 6.66], "Si90": [4.47, 3.08, 1.15], "Si91": [3.94, 4.32, 7.79], "Si92": [1.3, 3.11, 8.44], "Si93": [10.22, 1.64, 6.21], "Si94": [6.99, 10.07, 0.37], "Si95": [4.25, 1.71, 3.57], "Si96": [9.39, 8.5, 1.46], "Si97": [3.05, 5.73, 2.02], "Si98": [9.09, 7.19, 4.14], "Si99": [6.51, 7.19, 5.89], "Si100": [0.37, 1.46, 0.15], "Si101": [1.14, 0.17, 8.07], "Si102": [8.85, 5.76, 0.32], "Si103": [7.93, 2.86, 7.65], "Si104": [2.77, 6.66, 9.3], "Si105": [0.94, 7.31, 1.36], "Si106": [5.31, 7.75, 8.09], "Si107": [6.71, 4.64, 6.7], "Si108": [2.96, 9.94, 4.0], "Si109": [6.38, 4.36, 9.57], "Si110": [0.9, 7.96, 7.35], "Si111": [9.78, 5.19, 8.0], "Se112": [5.34, 2.45, 2.53]}}, "gap_in_hse06_ev": 4.48, "gap_in_r2scan_ev": 3.59, "levels": [{"charges": "+2/+1", "above_valence_edge_in_hse06_ev": 0.43, "below_conduction_edge_in_hse06_ev": 4.05, "above_valence_edge_in_r2scan_ev": -0.1}, {"charges": "+1/0", "above_valence_edge_in_hse06_ev": 3.0, "below_conduction_edge_in_hse06_ev": 1.48, "above_valence_edge_in_r2scan_ev": 2.32, "notes_on_hse06": ["Here a carrier lies mainly on the film's atoms beyond the defect's first neighbours at charge 0, in a trap that the film has anyway or that the defect made."]}, {"charges": "0/−1", "above_valence_edge_in_hse06_ev": 3.36, "below_conduction_edge_in_hse06_ev": 1.12, "above_valence_edge_in_r2scan_ev": 2.8, "notes_on_hse06": ["Here a carrier lies mainly on the film's atoms beyond the defect's first neighbours at charge 0 and −1, in a trap that the film has anyway or that the defect made."]}], "vertical_levels": [{"from_charge": "+2", "to_charge": "+1", "above_valence_edge_in_hse06_ev": 1.25, "below_conduction_edge_in_hse06_ev": 3.23}, {"from_charge": "+1", "to_charge": "+2", "above_valence_edge_in_hse06_ev": -0.33, "below_conduction_edge_in_hse06_ev": 4.8, "notes_on_hse06": ["Here it lies within the valence band."]}], "states_in_hse06": [{"charge": "+2", "unpaired_electrons": 1, "carriers": "on or beside the defect", "lowest_of_the_charges_tried_at_fermi_levels": "below 0.43 eV", "formation_energy_in_r2scan_ev": 2.5, "correction_included_in_hse06_ev": 1.15, "bonds_of_the_added_Se": "Si at 2.20, Si at 2.28 Å", "atoms_with_most_spin": [{"atom": "Se112", "spin": 0.64}, {"atom": "N53", "spin": 0.12, "from_the_added_atom_angstrom": 2.6, "bonds": "Si at 1.73, Si at 1.73, Si at 1.75 Å"}], "unpaired_electrons_tried_in_either_method": [1], "starts": {"HSE06": 1, "r²SCAN": 16}, "largest_force_ev_per_angstrom": 0.036, "relaxed_positions_of_atoms_that_moved_over_0.15_angstrom": {"N25": [4.36, 9.87, 5.0], "N30": [8.28, 2.58, 3.27], "N31": [10.24, 2.79, 5.08], "N52": [9.74, 0.55, 2.85], "N53": [7.17, 0.88, 1.28], "N54": [2.79, 4.05, 1.47], "N59": [5.18, 4.46, 0.13], "N62": [6.87, 10.36, 3.56], "Si74": [7.96, 0.91, 2.82], "Si85": [9.91, 2.13, 3.54], "Si90": [4.12, 3.31, 0.74], "Se112": [5.67, 2.75, 2.32]}}, {"charge": "+1", "unpaired_electrons": 0, "lowest_of_the_charges_tried_at_fermi_levels": "above 0.43 eV and below 3.00 eV", "formation_energy_in_r2scan_ev": 2.4, "correction_included_in_hse06_ev": 0.37, "bonds_of_the_added_Se": "Si at 2.12, Si at 2.21 Å", "other_minima": [{"uncorrected_energy_over_this_in_hse06_ev": 0.19, "unpaired_electrons": 0}], "unpaired_electrons_tried_in_either_method": [0], "starts": {"HSE06": 2, "r²SCAN": 10}, "largest_force_ev_per_angstrom": 0.018, "relaxed_positions_of_atoms_that_moved_over_0.15_angstrom": {"N30": [8.28, 2.6, 3.25], "N31": [10.24, 2.78, 5.07], "N52": [9.74, 0.55, 2.85], "N53": [7.22, 0.83, 1.26], "N54": [2.81, 4.05, 1.49], "N59": [5.22, 4.43, 0.17], "N62": [6.85, 10.37, 3.57], "Si74": [7.92, 0.94, 2.81], "Si85": [9.91, 2.13, 3.52], "Si90": [4.23, 3.28, 0.9], "Se112": [5.65, 2.84, 2.53]}}, {"charge": "0", "unpaired_electrons": 1, "carriers": "some trapped elsewhere in the film", "lowest_of_the_charges_tried_at_fermi_levels": "above 3.00 eV and below 3.36 eV", "formation_energy_in_r2scan_ev": 4.72, "bonds_of_the_added_Se": "Si at 2.12, Si at 2.20 Å", "atoms_with_most_spin": [{"atom": "Si94", "spin": 0.54, "from_the_added_atom_angstrom": 4.4, "bonds": "N at 1.75, N at 1.76, N at 1.78, N at 2.10 Å"}], "other_minima": [{"uncorrected_energy_over_this_in_hse06_ev": 0.23, "unpaired_electrons": 1}, {"uncorrected_energy_over_this_in_hse06_ev": 0.76, "unpaired_electrons": 1}], "unpaired_electrons_tried_in_either_method": [1], "starts": {"HSE06": 4, "r²SCAN": 21}, "largest_force_ev_per_angstrom": 0.028, "relaxed_positions_of_atoms_that_moved_over_0.15_angstrom": {"N13": [6.04, 8.79, 1.43], "N25": [4.37, 9.82, 5.0], "N30": [8.27, 2.58, 3.21], "N31": [10.25, 2.77, 5.04], "N41": [4.84, 9.44, 8.29], "N48": [7.41, 0.18, 9.23], "N52": [9.73, 0.54, 2.83], "N53": [7.18, 0.76, 1.2], "N54": [2.81, 4.04, 1.49], "N59": [5.22, 4.42, 0.18], "N62": [6.87, 10.37, 3.58], "Si74": [7.91, 0.9, 2.74], "Si83": [6.74, 8.69, 2.99], "Si85": [9.89, 2.12, 3.49], "Si90": [4.23, 3.28, 0.9], "Si94": [6.81, 9.89, 0.3], "Se112": [5.64, 2.82, 2.54]}}, {"charge": "−1", "unpaired_electrons": 0, "carriers": "some trapped elsewhere in the film", "lowest_of_the_charges_tried_at_fermi_levels": "above 3.36 eV", "formation_energy_in_r2scan_ev": 7.52, "correction_included_in_hse06_ev": 0.17, "bonds_of_the_added_Se": "Si at 2.13, Si at 2.21 Å", "trapped_pairs": [{"what": "a pair of electrons", "mainly_on": [{"atom": "Si94", "share": 0.38, "from_the_added_atom_angstrom": 4.5, "bonds": "N at 1.75, N at 1.82, N at 1.82 Å"}, {"atom": "N13", "share": 0.11, "from_the_added_atom_angstrom": 4.8, "bonds": "Si at 1.66, Si at 1.72, Si at 1.75 Å"}, {"atom": "Si65", "share": 0.1, "from_the_added_atom_angstrom": 5.6, "bonds": "N at 1.72, N at 1.82, N at 1.83, N at 1.86 Å"}]}], "other_minima": [{"uncorrected_energy_over_this_in_hse06_ev": 0.2, "unpaired_electrons": 0}, {"uncorrected_energy_over_this_in_hse06_ev": 0.24, "unpaired_electrons": 2}], "unpaired_electrons_tried_in_either_method": [0, 2], "starts": {"HSE06": 3, "r²SCAN": 23}, "largest_force_ev_per_angstrom": 0.05, "relaxed_positions_of_atoms_that_moved_over_0.15_angstrom": {"N10": [8.45, 9.27, 0.18], "N13": [6.04, 8.8, 1.66], "N25": [4.39, 9.81, 4.98], "N30": [8.28, 2.58, 3.2], "N31": [10.26, 2.76, 5.02], "N41": [4.78, 9.45, 8.2], "N43": [5.83, 7.61, 4.17], "N48": [7.43, 0.22, 9.16], "N52": [9.75, 0.54, 2.82], "N53": [7.16, 0.7, 1.19], "N54": [2.82, 4.06, 1.48], "N59": [5.23, 4.42, 0.19], "N62": [6.93, 10.4, 3.65], "Si65": [4.82, 8.26, 0.58], "Si74": [7.91, 0.89, 2.72], "Si83": [6.81, 8.7, 3.12], "Si85": [9.9, 2.11, 3.47], "Si90": [4.24, 3.28, 0.91], "Si94": [6.69, 9.74, 0.34], "Se112": [5.65, 2.82, 2.54]}}], "notes_on_the_results": {"warnings": ["In Si₃N₄, in both HSE06 and r²SCAN, a longer search lowered a few sites of defects in place of N by 2 eV or more, as the network rebonded about them, so these formation energies are the least settled."]}}